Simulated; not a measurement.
{"formula": "LuGa2", "space_group": "Imma", "property": "relaxed structure and formation energy", "method": {"name": "r²SCAN", "program": "dft", "known_error": "On alloys and other crystals with few anions or none in our tests, it missed measured formation enthalpies by 0.05 eV per atom and volumes by 1.5% on average."}, "notes": ["A learned potential took the relaxation's first steps, and DFT finished it. No distortion of lower symmetry was looked for, except any that an order of spins or orbitals brings, so the crystal may be unstable against one.", "The hull is built from a list of measured and predicted phases of these elements, in the same method. Most of those were relaxed by a learned potential and then loosely by DFT, which in a few left the potential's cell as it was.", "The states at the Fermi level are averaged over about 0.1 eV."], "values": {"formation_energy_eV_per_atom": -0.631, "energy_above_hull_meV_per_atom": 0, "cohesive_energy_eV_per_atom": 3.97, "band_gap_eV": 0.0, "states_at_fermi_level_per_eV_per_atom": 0.43, "unenhanced_sommerfeld_coefficient_mJ_per_K2_per_mol_of_atoms": 1.01, "density_g_per_cm3": 9.18, "volume_Å3_per_atom": 18.95, "magnetic_order": "none", "dimensions_of_bonding": 3, "is_polar": false, "nearest_neighbours_Å": {"Ga–Ga": 2.54, "Lu–Ga": 3.01}, "neighbours": {"Lu": "12 Ga (10 at 3.01 to 3.05 and 2 at 3.53 Å) and 4 Lu (2 at 3.55 and 2 at 3.66 Å)", "Ga": "4 Ga (2 at 2.54, 1 at 2.66 and 1 at 2.71 Å) and 6 Lu (5 at 3.01 to 3.05 and 1 at 3.53 Å)"}, "lowest_mixture_of_other_formulas": [{"formula": "Lu3Ga5", "space_group": "Pnma", "share_of_atoms": 0.667, "formation_energy_eV_per_atom": -0.662, "structure_is_from": "the Materials Project"}, {"formula": "LuGa3", "space_group": "Pm-3m", "share_of_atoms": 0.333, "formation_energy_eV_per_atom": -0.503, "structure_is_from": "the Materials Project"}], "energy_above_that_mixture_meV_per_atom": -22}, "structure": {"cell": {"a": 4.138, "b": 6.808, "c": 8.071}, "sites": [["Lu", "4e", 0, 0.25, 0.063], ["Ga", "8h", 0, 0.0511, 0.6592]], "relaxed_in": "r²SCAN", "before_relaxation": {"source": "a calculated one from the Materials Project", "space_group": "Imma", "cell": {"a": 4.146, "b": 6.801, "c": 8.065}, "sites": [["Lu", "4e", 0, 0.25, 0.0614], ["Ga", "8h", 0, 0.0503, 0.6594]]}}, "notes_on_the_results": {"notes": ["The formation energy is relative to hcp Lu (ferromagnetic in r²SCAN, unlike the real metal; the moments lower it by about 25 meV per atom) and α-Ga.", "Another structure of this formula, one built by analogy with a form of ErGa₂, in space group P6/mmm, lies 4 meV per atom below the crystal, which counts as a tie, and its volume is about 4% larger.", "The relaxed crystal is itself among the listed phases, one from the Materials Project, and the Materials Project or the COD lists a sample in its space group.", "No lower state came from starting with parallel or opposed spins."]}, "run_times": {"relaxation_and_ground_state": ["r²SCAN single point, 10 runs: from 8 s (6 atoms, 288 k-points, light settings) to 1.8 min (12 atoms, 144 k-points, spin-polarised, light settings) on 4 vCPUs, summing to 8.3 min.", "r²SCAN single point, 2 runs (12 atoms, 180 k-points, spin-polarised, light settings): 37 to 49 s each on 16 vCPUs.", "r²SCAN relaxation (6 atoms, 360 k-points, 6 steps): 96 s on 4 vCPUs (Intel Xeon).", "r²SCAN single point with band energies (6 atoms, 500 k-points, bands at 300 k-points): 17 s on 16 vCPUs (AMD EPYC).", "Together these used 67 vCPU-minutes."]}}